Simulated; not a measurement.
{"formula": "BaPr2ZnS5", "space_group": "I4/mcm", "property": "shifts of the vibrations at Γ with pressure", "method": {"name": "harmonic modes at Γ, from force constants by perturbation theory in r²SCAN, in cells with 2% less and more volume, with the shape and atoms relaxed", "program": "Our DFT code, with our own scripts for the modes and their slopes", "known_error": "In our tests on 14 insulators without moments, half of 62 measured slopes, all under 10 cm⁻¹ per GPa, were met within 0.4, and nine in ten within 1.1."}, "notes": ["A Grüneisen parameter is −d ln ν/d ln V, and a slope is that times the frequency over the bulk modulus, both at zero pressure and 0 K.", "In our tests, two codes' Grüneisen parameters differed by up to 0.15 for lines above 170 cm⁻¹, and mostly by up to 0.4 for those from 90 to 150, and none under 90 was compared. For a line near 90 cm⁻¹ that pressure softens fast, they were −5.9 and −4.4.", "Polar modes are taken at their transverse frequencies.", "Our tests of these vibrations against measurement had no crystal with a partly filled 4f shell in the core.", "The remaining notes are on the crystal's structure and ground state.", "Pr is calculated as trivalent, with its 4f electrons held in the core, so their moment and levels are left out. Its PAW file is pslibrary's, regenerated with an added f projector that was set by agreement with VASP.", "The gap in r²SCAN is typically 20 to 30% too narrow, by our tests."], "values": {"highest_mode_slope_cm-1_per_GPa": 6.3, "highest_mode_gruneisen_parameter": 1.1, "least_gruneisen_parameter_of_modes_from_50_cm-1": 0.67, "modes": [{"frequency_cm-1": 62, "symmetry": "A2g", "allowed_in": "neither Raman nor infrared", "gruneisen_parameter": 3.9, "slope_cm-1_per_GPa": 3.7, "kinetic_energy_and_motion": "Ba 91%"}, {"frequency_cm-1": 66, "symmetry": "Eg", "allowed_in": "Raman", "gruneisen_parameter": 3.0, "slope_cm-1_per_GPa": 3.0, "kinetic_energy_and_motion": "Ba 68%, Pr 30%"}, {"frequency_cm-1": 74, "symmetry": "Eg", "allowed_in": "Raman", "gruneisen_parameter": 0.8, "slope_cm-1_per_GPa": 0.9, "kinetic_energy_and_motion": "Pr 36%, Zn 32%, Ba 25%"}, {"frequency_cm-1": 75, "symmetry": "Eu", "allowed_in": "infrared", "gruneisen_parameter": 3.0, "slope_cm-1_per_GPa": 3.4, "kinetic_energy_and_motion": "Ba 73%, Pr 23%"}, {"frequency_cm-1": 76, "symmetry": "A2u", "allowed_in": "infrared", "gruneisen_parameter": 3.6, "slope_cm-1_per_GPa": 4.1, "kinetic_energy_and_motion": "Ba 77%"}, {"frequency_cm-1": 80, "symmetry": "B1g", "allowed_in": "Raman", "gruneisen_parameter": 2.5, "slope_cm-1_per_GPa": 3.1, "kinetic_energy_and_motion": "Pr 98%"}, {"frequency_cm-1": 88, "symmetry": "B1u", "allowed_in": "neither Raman nor infrared", "gruneisen_parameter": 1.5, "slope_cm-1_per_GPa": 2.0, "kinetic_energy_and_motion": "Pr 99%"}, {"frequency_cm-1": 95, "symmetry": "Eu", "allowed_in": "infrared", "gruneisen_parameter": 1.4, "slope_cm-1_per_GPa": 2.0, "kinetic_energy_and_motion": "Pr 72%"}, {"frequency_cm-1": 100, "symmetry": "A1u", "allowed_in": "neither Raman nor infrared", "gruneisen_parameter": 2.9, "slope_cm-1_per_GPa": 4.3, "kinetic_energy_and_motion": "S 100%"}, {"frequency_cm-1": 117, "symmetry": "Eg", "allowed_in": "Raman", "gruneisen_parameter": 2.7, "slope_cm-1_per_GPa": 4.8, "kinetic_energy_and_motion": "S 60%, Zn 21%; turns ZnS₄ groups"}, {"frequency_cm-1": 119, "symmetry": "B2u", "allowed_in": "neither Raman nor infrared", "gruneisen_parameter": 2.7, "slope_cm-1_per_GPa": 4.9, "kinetic_energy_and_motion": "S 100%; turns ZnS₄ groups"}, {"frequency_cm-1": 126, "symmetry": "A2g", "allowed_in": "neither Raman nor infrared", "gruneisen_parameter": 2.6, "slope_cm-1_per_GPa": 5.0, "kinetic_energy_and_motion": "Pr 74%, S 20%; stretches Pr–S"}, {"frequency_cm-1": 126, "symmetry": "Eu", "allowed_in": "infrared", "gruneisen_parameter": 1.4, "slope_cm-1_per_GPa": 2.7, "kinetic_energy_and_motion": "S 46%, Zn 44%"}, {"frequency_cm-1": 127, "symmetry": "B2g", "allowed_in": "Raman", "gruneisen_parameter": 0.7, "slope_cm-1_per_GPa": 1.4, "kinetic_energy_and_motion": "Zn 43%, Pr 42%, S 15%"}, {"frequency_cm-1": 129, "symmetry": "A1g", "allowed_in": "Raman", "gruneisen_parameter": 1.8, "slope_cm-1_per_GPa": 3.6, "kinetic_energy_and_motion": "Pr 99%"}, {"frequency_cm-1": 135, "symmetry": "Eu", "allowed_in": "infrared", "gruneisen_parameter": 2.9, "slope_cm-1_per_GPa": 5.9, "kinetic_energy_and_motion": "S 76%, Pr 22%; stretches Pr–S"}, {"frequency_cm-1": 146, "symmetry": "A2u", "allowed_in": "infrared", "gruneisen_parameter": 2.0, "slope_cm-1_per_GPa": 4.3, "kinetic_energy_and_motion": "S 95%; stretches Pr–S"}, {"frequency_cm-1": 151, "symmetry": "Eg", "allowed_in": "Raman", "gruneisen_parameter": 2.2, "slope_cm-1_per_GPa": 5.0, "kinetic_energy_and_motion": "S 64%, Zn 20%"}, {"frequency_cm-1": 151, "symmetry": "B1g", "allowed_in": "Raman", "gruneisen_parameter": 2.0, "slope_cm-1_per_GPa": 4.6, "kinetic_energy_and_motion": "S 98%; bends ZnS₄ groups"}, {"frequency_cm-1": 155, "symmetry": "A2g", "allowed_in": "neither Raman nor infrared", "gruneisen_parameter": 0.9, "slope_cm-1_per_GPa": 2.1, "kinetic_energy_and_motion": "S 80%, Pr 17%; turns ZnS₄ groups"}, {"frequency_cm-1": 157, "symmetry": "Eu", "allowed_in": "infrared", "gruneisen_parameter": 1.6, "slope_cm-1_per_GPa": 3.8, "kinetic_energy_and_motion": "S 51%, Pr 26%, Zn 22%; stretches Pr–S"}, {"frequency_cm-1": 159, "symmetry": "A2u", "allowed_in": "infrared", "gruneisen_parameter": 1.1, "slope_cm-1_per_GPa": 2.7, "kinetic_energy_and_motion": "S 76%"}, {"frequency_cm-1": 170, "symmetry": "B1u", "allowed_in": "neither Raman nor infrared", "gruneisen_parameter": 1.36, "slope_cm-1_per_GPa": 3.5, "kinetic_energy_and_motion": "S 99%; bends ZnS₄ groups"}, {"frequency_cm-1": 175, "symmetry": "Eg", "allowed_in": "Raman", "gruneisen_parameter": 0.99, "slope_cm-1_per_GPa": 2.6, "kinetic_energy_and_motion": "S 80%; bends ZnS₄ groups"}, {"frequency_cm-1": 190, "symmetry": "A2u", "allowed_in": "infrared", "gruneisen_parameter": 0.67, "slope_cm-1_per_GPa": 1.9, "kinetic_energy_and_motion": "Zn 52%, Pr 33%"}, {"frequency_cm-1": 193, "symmetry": "B2g", "allowed_in": "Raman", "gruneisen_parameter": 1.58, "slope_cm-1_per_GPa": 4.6, "kinetic_energy_and_motion": "Pr 55%, Zn 28%, S 17%; stretches Pr–S"}, {"frequency_cm-1": 209, "symmetry": "B2g", "allowed_in": "Raman", "gruneisen_parameter": 0.81, "slope_cm-1_per_GPa": 2.6, "kinetic_energy_and_motion": "S 83%; bends ZnS₄ groups"}, {"frequency_cm-1": 212, "symmetry": "Eu", "allowed_in": "infrared", "gruneisen_parameter": 2.12, "slope_cm-1_per_GPa": 6.8, "kinetic_energy_and_motion": "S 96%; stretches Pr–S"}, {"frequency_cm-1": 215, "symmetry": "A1u", "allowed_in": "neither Raman nor infrared", "gruneisen_parameter": 1.13, "slope_cm-1_per_GPa": 3.7, "kinetic_energy_and_motion": "S 100%; bends ZnS₄ groups"}, {"frequency_cm-1": 219, "symmetry": "A1g", "allowed_in": "Raman", "gruneisen_parameter": 0.96, "slope_cm-1_per_GPa": 3.2, "kinetic_energy_and_motion": "S 100%; bends ZnS₄ groups"}, {"frequency_cm-1": 248, "symmetry": "Eu", "allowed_in": "infrared", "gruneisen_parameter": 1.61, "slope_cm-1_per_GPa": 6.0, "kinetic_energy_and_motion": "S 99%; stretches Pr–S"}, {"frequency_cm-1": 317, "symmetry": "Eg", "allowed_in": "Raman", "gruneisen_parameter": 1.81, "slope_cm-1_per_GPa": 8.7, "kinetic_energy_and_motion": "S 88%; stretches Zn–S antisymmetrically"}, {"frequency_cm-1": 348, "symmetry": "Eu", "allowed_in": "infrared", "gruneisen_parameter": 1.43, "slope_cm-1_per_GPa": 7.6, "kinetic_energy_and_motion": "S 91%; stretches Zn–S antisymmetrically"}, {"frequency_cm-1": 363, "symmetry": "A2u", "allowed_in": "infrared", "gruneisen_parameter": 1.31, "slope_cm-1_per_GPa": 7.3, "kinetic_energy_and_motion": "S 82%, Zn 17%; stretches Zn–S antisymmetrically"}, {"frequency_cm-1": 370, "symmetry": "B1u", "allowed_in": "neither Raman nor infrared", "gruneisen_parameter": 1.13, "slope_cm-1_per_GPa": 6.4, "kinetic_energy_and_motion": "S 100%; stretches Zn–S symmetrically"}, {"frequency_cm-1": 379, "symmetry": "B2g", "allowed_in": "Raman", "gruneisen_parameter": 1.22, "slope_cm-1_per_GPa": 7.0, "kinetic_energy_and_motion": "S 85%; stretches Zn–S antisymmetrically"}, {"frequency_cm-1": 380, "symmetry": "A1g", "allowed_in": "Raman", "gruneisen_parameter": 1.1, "slope_cm-1_per_GPa": 6.3, "kinetic_energy_and_motion": "S 99%; stretches Zn–S symmetrically"}], "bulk_modulus_GPa": 66, "percent_change_of_axes_for_1_percent_of_volume": {"a": 0.35, "c": 0.3}}, "structure": {"cell": {"a": 7.947, "c": 13.659}, "sites": [["Ba", "4a", 0, 0, 0.25], ["Pr", "8h", 0.1621, 0.6621, 0], ["Zn", "4b", 0, 0.5, 0.25], ["S", "4c", 0, 0, 0], ["S", "16l", 0.1488, 0.6488, 0.3646]], "relaxed_in": "r²SCAN", "starting_structure": "a measured one from the Crystallography Open Database"}, "ground_state": {"method": "r²SCAN", "program": "our DFT code", "energy_above_hull_meV_per_atom": 5, "magnetic_order_without_4f_moments": "none"}, "notes_on_the_results": {"notes": ["A separate calculation of its harmonic spectrum, by frozen waves, found no imaginary mode at its own wavevectors."]}, "run_times": {"this_property": ["Our DFT code, r²SCAN relaxation in a fixed cell, 5 runs (18 atoms, 5×5×5 k-mesh): from 7 s (1 step) to 17 s (4 steps) on 16 vCPUs (AMD EPYC), summing to 63 s.", "Our DFT code, r²SCAN DFPT Γ-point phonons with their ground state, 3 runs (18 atoms, 32 k-points): 99 s to 5.1 min each on 16 vCPUs, summing to 11 min.", "Together these used 3.2 vCPU-hours."]}}